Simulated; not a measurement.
{"formula": "Hf2GeAs", "space_group": "P4/mmm", "property": "relaxed structure and formation energy", "method": {"name": "r²SCAN", "program": "dft", "known_error": "On compounds other than oxides and halides in our tests, it missed measured formation enthalpies by 0.06 eV per atom and volumes by 1.6% on average. Its competing phases and elements may have used any of our builds. Put on one zero, their energies agreed within 0.13 meV per atom in nine of ten, but about one magnetic run in fifty ended in another state."}, "notes": ["A learned potential took the relaxation's first steps, and DFT finished it. No distortion of lower symmetry was looked for, except any that an order of spins or orbitals brings, so the crystal may be unstable against one.", "The values with spin–orbit coupling rest on a further run, with no atom moved. All the others leave it out.", "The hull is built from a list of measured and predicted phases of these elements, in the same method. Most of those were relaxed by a learned potential and then loosely by DFT, which in a few left the potential's cell as it was.", "In our tests the cohesive energies of 22 transition metals missed by 0.4 eV per atom on average, and a compound carries its elements' errors in proportion.", "The states at the Fermi level are averaged over about 0.1 eV.", "A label such as Hf1 counts that element's sites, in the structure's order.", "The formation energy is relative to hcp Hf, diamond Ge and black As (not its usual form).", "Our list of phases has no other structure of this formula, so none was compared."], "structure": {"cell": {"a": 3.825, "c": 5.403}, "sites": [["Hf", "1a", 0, 0, 0], ["Hf", "1d", 0.5, 0.5, 0.5], ["Ge", "1b", 0, 0, 0.5], ["As", "1c", 0.5, 0.5, 0]], "relaxed_in": "r²SCAN", "before_relaxation": {"source": "a calculated one from the Alexandria database", "space_group": "P4/mmm", "cell": {"a": 3.836, "c": 5.436}, "sites": [["Hf", "1a", 0, 0, 0], ["Hf", "1d", 0.5, 0.5, 0.5], ["Ge", "1b", 0, 0, 0.5], ["As", "1c", 0.5, 0.5, 0]]}}, "values": {"formation_energy_eV_per_atom": -0.906, "energy_above_hull_meV_per_atom": 23, "cohesive_energy_eV_per_atom": 5.77, "band_gap_eV": 0.0, "states_at_fermi_level_per_eV_per_atom": 0.35, "unenhanced_sommerfeld_coefficient_mJ_per_K2_per_mol_of_atoms": 0.83, "density_g_per_cm3": 10.6, "volume_Å3_per_atom": 19.76, "magnetic_order": "none", "formation_energy_with_spin_orbit_eV_per_atom": -0.904, "band_gap_with_spin_orbit_eV": 0.0, "states_at_fermi_level_with_spin_orbit_per_eV_per_atom": 0.36, "dimensions_of_bonding": 3, "is_polar": false, "nearest_neighbours_Å": {"Hf–As": 2.7, "Hf–Ge": 2.7}, "neighbours": {"Hf1": "2 Ge at 2.70 Å and 4 As at 2.70 Å", "Hf2": "2 As at 2.70 Å and 4 Ge at 2.70 Å", "Ge": "6 Hf at 2.70 Å [octahedron]", "As": "6 Hf at 2.70 Å [AsHf₆ octahedron]"}, "shortest_distances_of_other_pairs_Å": {"Hf–Hf": 3.82, "Ge–Ge": 3.83}, "lowest_mixture_of_other_formulas": [{"formula": "Hf4GeAs3", "space_group": "P-3m1", "share_of_atoms": 0.667, "formation_energy_eV_per_atom": -1.048, "structure_is_by_analogy": true}, {"formula": "Hf5Ge4", "space_group": "Pnma", "share_of_atoms": 0.25, "formation_energy_eV_per_atom": -0.763, "structure_is_from": "the Materials Project"}, {"formula": "HfGe2", "space_group": "Cmcm", "share_of_atoms": 0.083, "formation_energy_eV_per_atom": -0.479, "structure_is_from": "the Materials Project"}], "energy_above_that_mixture_meV_per_atom": 23}, "notes_on_the_results": {"notes": ["Through its 4 As, Hf1 shares edges with 4 Hf, and corners with 12 Hf (Hf–As–Hf 90 to 180°). Through its 2 As, Hf2 shares corners with 10 Hf (Hf–As–Hf 90 to 180°). That count leaves out Ge.", "No lower state came from starting with parallel spins."]}, "run_times": {"relaxation_and_ground_state": ["The learned potential PET-MAD, first guess at the structure, which DFT may not use (4 atoms): 8 s on 4 vCPUs (AMD EPYC).", "r²SCAN single point, 4 runs (4 atoms): from 6 s (392 k-points, light settings) to 11 s (392 k-points, spin-polarised, light settings) on 4 vCPUs (Intel Xeon), summing to 35 s.", "r²SCAN relaxation (4 atoms, 490 k-points, 5 steps): 15 s on 4 vCPUs (Intel Xeon).", "r²SCAN relaxation (4 atoms, 2,592 k-points, 4 steps): 20 s on 16 vCPUs (Intel Xeon).", "r²SCAN single point with band energies (4 atoms, 500 k-points, bands at 258 k-points): 15 s on 4 vCPUs (Intel Xeon).", "r²SCAN single point with density of states (4 atoms, 1,728 k-points): 13 s on 4 vCPUs (Intel Xeon).", "r²SCAN+SOC single point with density of states (4 atoms, 1,728 k-points): 21 s on 16 vCPUs (Intel Xeon).", "Together these used 17 vCPU-minutes."]}}